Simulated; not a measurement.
{"formula": "TlRuO3", "space_group": "R-3", "property": "relaxed structure and formation energy", "method": {"name": "r²SCAN+rVV10", "program": "our DFT code", "known_error": "On layered crystals in our tests, it missed measured formation enthalpies by 0.08 eV per atom and volumes by 1.9% on average. Its competing phases and elements may have used any of our builds. Put on one zero, their energies agreed within 0.13 meV per atom in nine of ten, but about one magnetic run in fifty ended in another state."}, "notes": ["The values with spin–orbit coupling rest on a further run, with no atom moved and the spins started along c. All the others leave it out. In our tests on six compounds, our DFT code and VASP differed by 0.01 eV per atom on average in the coupling's effect on the formation energy.", "The hull is built from a list of measured and predicted phases of these elements, in the same method. Most of those were relaxed by a learned potential and then loosely by DFT, which in a few left the potential's cell as it was.", "In our tests the cohesive energies of 22 transition metals missed by 0.4 eV per atom on average, and a compound carries its elements' errors in proportion.", "Without spin–orbit coupling, which lowers free atoms of Tl, Pb, Bi and Po, the cohesive energy is too high.", "The formation energy is relative to hcp Tl, hcp Ru and O₂ molecules.", "Without a U, the gap in r²SCAN+rVV10 of a compound with moments on an open d shell can be several times too narrow.", "The magnetic orders were compared without spin–orbit coupling, which is strong on Ru, and can change which is lowest.", "r²SCAN+rVV10 can choose the wrong magnetic order, or give one to a crystal that really has none."], "caution": "Some of these results are doubtful; see the notes after them.", "structure": {"cell": {"a": 5.26, "c": 19.741}, "sites": [["Tl", "6c", 0, 0, 0.1251], ["Ru", "6c", 0, 0, 0.3335], ["O", "18f", 0.0002, 0.3848, 0.9466]], "relaxed_in": "r²SCAN+rVV10", "before_relaxation": {"source": "a calculated one from the Alexandria database", "space_group": "R-3", "cell": {"a": 5.392, "c": 20.872}, "sites": [["Tl", "6c", 0, 0, 0.1165], ["Ru", "6c", 0, 0, 0.3334], ["O", "18f", 0.0002, 0.39, 0.9502]]}}, "values": {"formation_energy_eV_per_atom": -1.062, "energy_above_hull_meV_per_atom": 27, "cohesive_energy_eV_per_atom": 4.58, "band_gap_eV": 0.53, "gap_is_direct": false, "least_direct_gap_eV": 0.72, "density_g_per_cm3": 7.44, "volume_Å3_per_atom": 15.77, "magnetic_order": "antiferromagnetic", "kind_of_order_is_decided_in_this_method": true, "net_moment_μB_per_formula_unit": 0.0, "formation_energy_with_spin_orbit_eV_per_atom": -1.033, "band_gap_with_spin_orbit_eV": 0.48, "dimensions_of_bonding": 2, "is_polar": false, "nearest_neighbours_Å": {"Ru–O": 1.94, "Tl–O": 2.47}, "neighbours": {"Tl": "3 O at 2.47 Å [TlO₃ trigonal pyramid]", "Ru": "6 O (3 at 1.94 and 3 at 1.95 Å) [RuO₆ octahedron, angles 77 to 97°]", "O": "2 Ru at 1.94 and 1.95 Å (103° apart) and 1 Tl at 2.47 Å"}, "shortest_distances_of_other_pairs_Å": {"Ru–Ru": 3.04, "Tl–Tl": 3.45, "Tl–Ru": 3.91}, "lowest_mixture_of_other_formulas": [{"formula": "Tl8Ru8O25", "space_group": "R3m", "share_of_atoms": 0.82, "formation_energy_eV_per_atom": -1.097, "structure_is_by_analogy": true}, {"formula": "RuO2", "space_group": "P4_2/mnm", "share_of_atoms": 0.12, "formation_energy_eV_per_atom": -1.236, "structure_is_from": "the Materials Project"}, {"formula": "Tl2O", "space_group": "R-3m", "share_of_atoms": 0.06, "formation_energy_eV_per_atom": -0.68, "structure_is_from": "the Materials Project"}], "energy_above_that_mixture_meV_per_atom": 27}, "notes_on_the_results": {"notes": ["DFT reaches this structure both by itself and after a learned potential has taken the relaxation's first steps. No distortion of lower symmetry was looked for, except any that an order of spins or orbitals brings, so the crystal may be unstable against one.", "Through its 3 O, Tl shares corners with 6 Ru. Through its 6 O, Ru shares edges with 3 Ru, and corners with 6 Tl.", "The strongest bonds, judged by their lengths, form layers, and the shortest contact between those is Tl–Tl at 3.45 Å.", "Learned potentials relaxed some other structures of this formula and put them higher, and DFT didn't calculate them, so one may still be lower.", "The band gap is indirect, from Γ to a point near k = (0.62, −0.26, 0.02). The least direct gap lies at Γ. Here k is in the reciprocal axes of the conventional cell."]}, "run_times": {"relaxation_and_ground_state": ["The learned potential PET-MAD, first guess at the structure, which DFT may not use (10 atoms): 10 s on 4 vCPUs (AMD EPYC).", "Our DFT code, r²SCAN+rVV10 single point, 6 runs (10 atoms): from 6 s (196 k-points, light settings) to 11 s (81 k-points, spin-polarised) on 4 vCPUs (AMD EPYC), summing to 48 s.", "Our DFT code, r²SCAN+rVV10 single point, 34 runs (spin-polarised): from 5 s (20 atoms, 98 k-points, light settings) to 17 s (10 atoms, 245 k-points) on 16 vCPUs (AMD EPYC), summing to 4.8 min.", "Our DFT code, r²SCAN+rVV10 relaxation, 14 runs (spin-polarised): from 9 s (10 atoms, 245 k-points, 2 steps) to 68 s (10 atoms, 280 k-points, 14 steps) on 16 vCPUs (AMD EPYC), summing to 6.1 min.", "Our DFT code, r²SCAN+rVV10 single point with band energies, 4 runs (10 atoms, spin-polarised): from 9 s (80 k-points, bands at 15 k-points) to 33 s (245 k-points, bands at 385 k-points) on 16 vCPUs (AMD EPYC), summing to 78 s.", "Our DFT code, r²SCAN+rVV10+SOC single point with band energies (10 atoms, 80 k-points, bands at 15 k-points): 29 s on 16 vCPUs (AMD EPYC).", "Together these used 3.5 vCPU-hours."]}}